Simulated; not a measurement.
{"formula": "MnTaV2O8", "space_group": "Cmmm", "property": "relaxed structure and formation energy", "method": {"name": "r²SCAN", "program": "dft", "known_error": "On oxides and halides in our tests, it missed measured formation enthalpies by 0.07 eV per atom and volumes by 1% on average. Its competing phases and elements may have used any of our builds. Put on one zero, their energies agreed within 0.13 meV per atom in nine of ten, but about one magnetic run in fifty ended in another state."}, "notes": ["A learned potential took the relaxation's first steps, and DFT finished it. No distortion of lower symmetry was looked for, except any that an order of spins or orbitals brings, so the crystal may be unstable against one.", "The values with spin–orbit coupling rest on a further run, with no atom moved and the spins started along c. All the others leave it out.", "The hull is built from a list of measured and predicted phases of these elements, in the same method. Most of those were relaxed by a learned potential and then loosely by DFT, which in a few left the potential's cell as it was.", "In our tests the cohesive energies of 22 transition metals missed by 0.4 eV per atom on average, and a compound carries its elements' errors in proportion.", "A label such as O1 counts that element's sites, in the structure's order.", "Our list of phases has no other structure of this formula, so none was compared.", "r²SCAN can choose the wrong magnetic order, or give one to a crystal that really has none."], "caution": "Some of these results are doubtful; see the notes after them.", "values": {"formation_energy_eV_per_atom": -2.637, "energy_above_hull_meV_per_atom": 37, "cohesive_energy_eV_per_atom": 6.24, "band_gap_eV": 0.08, "gap_is_direct": false, "least_direct_gap_eV": 0.17, "density_g_per_cm3": 6.23, "volume_Å3_per_atom": 10.35, "magnetic_order": "ferromagnetic", "kind_of_order_is_decided_in_this_method": true, "net_moment_μB_per_formula_unit": 6.0, "formation_energy_with_spin_orbit_eV_per_atom": -2.636, "band_gap_with_spin_orbit_eV": 0.08, "dimensions_of_bonding": 3, "is_polar": false, "nearest_neighbours_Å": {"V–O": 1.89, "Mn–O": 1.95, "Ta–O": 1.95}, "neighbours": {"Mn": "6 O (2 at 1.95 and 4 at 2.04 Å) [MnO₆ octahedron, angles 81 to 99°]", "Ta": "6 O (2 at 1.95 and 4 at 1.98 Å) [TaO₆ octahedron, angles 84 to 96°]", "V": "6 O (2 at 1.89, 2 at 1.93 and 2 at 1.99 Å) [VO₆ octahedron, angles 77 to 101°]", "O1": "2 V at 1.93 Å and 1 Mn at 1.95 Å", "O2": "1 Ta at 1.95 Å and 2 V at 1.99 Å", "O3": "1 V at 1.89 Å, 1 Ta at 1.98 Å and 1 Mn at 2.04 Å"}, "shortest_distances_of_other_pairs_Å": {"V–V": 2.94, "Mn–Ta": 3.03, "Mn–V": 3.52, "Ta–V": 3.55}, "lowest_mixture_of_other_formulas": [{"formula": "Mn2V2O7", "space_group": "C2/m", "share_of_atoms": 0.458, "formation_energy_eV_per_atom": -2.421}, {"formula": "Ta9VO25", "space_group": "I-4", "share_of_atoms": 0.273, "formation_energy_eV_per_atom": -3.051, "structure_is_from": "the Materials Project"}, {"formula": "V6O11", "space_group": "P-1", "share_of_atoms": 0.177, "formation_energy_eV_per_atom": -2.664, "structure_is_from": "the Materials Project"}, {"formula": "TaVO5", "space_group": "Pnma", "share_of_atoms": 0.091, "formation_energy_eV_per_atom": -2.834, "structure_is_from": "the Materials Project"}], "energy_above_that_mixture_meV_per_atom": 37}, "structure": {"cell": {"a": 6.416, "b": 6.389, "c": 6.057}, "sites": [["Mn", "2a", 0, 0, 0], ["Ta", "2d", 0, 0, 0.5], ["V", "4l", 0, 0.5, 0.243], ["O", "4i", 0, 0.3055, 0], ["O", "4j", 0, 0.3058, 0.5], ["O", "8o", 0.2062, 0, 0.2559]], "relaxed_in": "r²SCAN", "before_relaxation": {"source": "a calculated one from the Alexandria database", "space_group": "Cmmm", "cell": {"a": 6.597, "b": 6.742, "c": 5.932}, "sites": [["Mn", "2a", 0, 0, 0], ["Ta", "2d", 0, 0, 0.5], ["V", "4l", 0, 0.5, 0.2395], ["O", "4i", 0, 0.3134, 0], ["O", "4j", 0, 0.3026, 0.5], ["O", "8o", 0.1987, 0, 0.2497]]}}, "notes_on_the_results": {"notes": ["Through its 6 O, Mn shares edges with 2 Ta, and corners with 8 V. Through its 6 O, Ta shares edges with 2 Mn, and corners with 8 V. Through its 6 O, V shares edges with 2 V, and corners with 4 Mn and 4 Ta.", "The formation energy is relative to antiferromagnetic δ-Mn (lower in r²SCAN than its usual form), bcc Ta, bcc V and O₂ molecules.", "The band gap is indirect, from the zone-boundary point k = (0.5, 0.5, 0.5) to a point near k = (0.51, 0.49, 0.2). Both edges of the gap belong to the majority spin. The least direct gap within one spin lies at a point near k = (0.49, 0.48, 0.42). Here k is in the reciprocal axes of the conventional cell.", "Spin–orbit coupling changes the gap by at most a third, and on average narrows the direct gaps by under a third of the least one, so the bands are taken not to be inverted by it.", "Without a U, the gap in r²SCAN of a compound with moments on an open d shell can be several times too narrow."]}, "run_times": {"relaxation_and_ground_state": ["The learned potential PET-OMat, first guess at the structure, which DFT may not use (12 atoms): 11 s on 4 vCPUs (AMD EPYC).", "r²SCAN single point, 5 runs (12 atoms, spin-polarised): from 17 s (72 k-points) to 21 s (256 k-points, light settings) on 4 vCPUs (Intel Xeon), summing to 99 s.", "r²SCAN single point, 15 runs (spin-polarised): from 9 s (24 atoms, 120 k-points, light settings) to 92 s (24 atoms, 384 k-points) on 16 vCPUs, summing to 5.3 min.", "r²SCAN relaxation, 3 runs (spin-polarised): from 23 s (12 atoms, 288 k-points, 9 steps) to 63 s (24 atoms, 80 k-points, 8 steps) on 16 vCPUs (Intel Xeon), summing to 2.2 min.", "r²SCAN single point with band energies, 3 runs (12 atoms, 768 k-points, spin-polarised): from 17 s (bands at 40 k-points) to 31 s (bands at 311 k-points) on 16 vCPUs (Intel Xeon), summing to 69 s.", "r²SCAN single point with band energies (12 atoms, 216 k-points, bands at 18 k-points, spin-polarised): 33 s on 4 vCPUs (Intel Xeon).", "r²SCAN+SOC single point with band energies, 2 runs (12 atoms, 216 k-points): 11 s (bands at 18 k-points) and 26 s (with a search for the band edges over many further k-points) on 16 vCPUs.", "Together these used 2.6 vCPU-hours."]}}